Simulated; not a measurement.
{"formula": "Rb2PaF6", "space_group": "P4_2/mnm", "property": "effective masses", "method": {"name": "r²SCAN without spin–orbit coupling or phonons, as the bare bands' conductivity masses, averaged over each edge's carriers at 300 K", "program": "The DFT code and BoltzTraP2 26.3.1", "known_error": "We have no test on magnets or on bands as narrow as its holes', whose masses depend strongly on the functional, and whose real carriers often hop as small polarons."}, "notes": ["A carrier's mass is the harmonic mean over directions.", "The distance to the next band is the least at one k-point, among the states within 0.1 eV of the edge.", "A density-of-states mass is that of one band with both spins which would hold as many carriers.", "The moments are held in their order, which a real crystal may have lost at 300 K. Another order, even of nearly the same energy, can halve or double a heavy mass.", "Values are capped at 50 mₑ. A heavier mass is only rough, and the interpolation's noise can make it far too light.", "In reality an actinide's 5f bands are much changed by spin–orbit coupling and by correlation, which are left out, so the figures for any edge that is made of them are only a rough guide.", "The remaining notes are on the crystal's structure and ground state.", "Few compounds of Pa have been made, so a missing competing phase is likelier than usual.", "A partly filled 5f shell has several states in r²SCAN, and a calculation can end in one that is up to 0.1 eV per atom above the lowest, with another gap and another ranking of the magnetic orders.", "r²SCAN puts the filled 5f levels of protactinium too high and the empty ones too low, so the real gap may be much wider than r²SCAN's, as it was by 1.5 to 2 eV in our tests of three dioxides.", "With spin–orbit coupling a gap in r²SCAN is usually too narrow, so it needn't be nearer the real one than the gap without.", "r²SCAN can choose the wrong magnetic order, or give one to a crystal that really has none."], "caution": "Some of these results are doubtful; see the notes after them.", "values": {"electron_mass_mₑ": 0.68, "electron_masses_by_direction_mₑ": {"in the ab plane": 0.65, "along c": 0.77}, "electron_density_of_states_mass_mₑ": 0.46, "effective_density_of_conduction_states_at_300_K_per_cm3": 7.8e+18, "conduction_bottom_at": "Γ", "distance_to_the_next_conduction_band_of_its_spin_eV": 0.18, "distance_to_the_conduction_bottom_of_the_other_spin_eV": 0.05, "hole_mass_mₑ": "over 50", "hole_masses_by_direction_mₑ": {"in the ab plane": "over 50", "along c": "over 50"}, "hole_density_of_states_mass_mₑ": 23, "effective_density_of_valence_states_at_300_K_per_cm3": 2.9e+21, "valence_top_at": "Z", "distance_to_the_next_valence_band_of_its_spin_eV": 0.0, "distance_to_the_valence_top_of_the_other_spin_eV": "over 3"}, "structure": {"cell": {"a": 5.927, "c": 12.242}, "sites": [["Rb", "4e", 0, 0, 0.336], ["Pa", "2a", 0, 0, 0], ["F", "4f", 0.263, 0.263, 0], ["F", "8j", 0.325, 0.325, 0.3658]], "relaxed_in": "r²SCAN", "starting_structure": "a calculated one from the Open Quantum Materials Database"}, "ground_state": {"method": "r²SCAN", "program": "dft", "energy_above_hull_meV_per_atom": 51, "magnetic_order": "ferromagnetic", "kind_of_order_is_decided_in_this_method": false}, "notes_on_the_results": {"notes": ["The valence band comes within 0.02 eV of its top at Γ too.", "Holes, whose edge lies at Z: 260 mₑ in the ab plane and over 100000 along c, with a harmonic mean of 390. Their band comes within 0.02 eV of that edge at Γ, where the gap counts as direct. Their density-of-states mass, that of one band with both spins which would hold as many carriers as all their valleys do, is 23.5 mₑ. Two bands of one spin meet at the edge, to within 5 meV. The other spin's edge lies about 5.50 eV lower.", "The gap of these bands, 1.55 eV, is well under HSE06's, 2.93, so their edges may be other states than the real ones, or have other shapes.", "The remaining notes are on the crystal's structure and ground state.", "The crystal lies 51 meV per atom above another structure of this formula, one built by analogy with a form of Rb₂ThF₆, in space group P-62m.", "The ground state's moments on protactinium are the spins alone, without the orbital moments that spin–orbit coupling brings. The real moments on protactinium, and their order, may be quite different, or they may vanish.", "The magnetic order is undecided, since the lowest states are too close to rank with confidence."]}, "run_times": {"this_property": ["r²SCAN single point with band energies, 6 runs (18 atoms, 128 k-points, spin-polarised): from 9 s (bands at 1 k-point) to 52 s (bands at 320 k-points) on 16 vCPUs (AMD EPYC), summing to 2.5 min.", "BoltzTraP2, band interpolation and Boltzmann transport (18 atoms, 22 bands, 107 irreducible k-points): 7 s on 4 vCPUs (AMD EPYC).", "Together these used 40 vCPU-minutes."]}}